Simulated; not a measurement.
{"formula": "MgAu5", "space_group": "C2/m", "property": "Bader charges", "method": {"name": "r²SCAN, with Bader's analysis of the density", "program": "our DFT code", "known_error": "In our tests on over 100 crystals, our DFT code's and VASP's mean charges of an element differed by 0.01 e in the median, and by about 0.3 e at most, in perchlorates, where our DFT code's match a calculation with all the electrons."}, "notes": ["Sites are numbered by element in the order of the structure's list, and are given only where an element's atoms differ by 0.05 e or more.", "A Bader charge is not an oxidation state: in a salt it's usually smaller, and in an alloy it also counts how the atoms share the space.", "Our own script averages the atoms' charges, and gives any maximum of the density on a bond between two like atoms of a non-metal or metalloid to those atoms.", "Electrons between the atoms, as in an electride, count as an atom's unless the density has a maximum there.", "The values leave out spin–orbit coupling."], "caution": "The crystal's structure or ground state is in some doubt; see the notes after the results.", "values": {"mean_charges_e": {"Mg": 1.65, "Au": -0.33}, "charges_of_unlike_sites_e": {"Au1": -0.27, "Au2": -0.38, "Au3": -0.31}, "mean_basin_volumes_Å3": {"Mg": 5.6, "Au": 19.8}}, "structure": {"cell": {"a": 9.344, "b": 4.073, "c": 5.787, "beta": 108.72}, "sites": [["Mg", "2a", 0, 0, 0], ["Au", "2c", 0, 0, 0.5], ["Au", "4i", 0.3339, 0, 0.1648], ["Au", "4i", 0.3385, 0, 0.6732]], "relaxed_in": "r²SCAN", "starting_structure": "a calculated one from the Alexandria database"}, "ground_state": {"method": "r²SCAN", "program": "our DFT code", "energy_above_hull_meV_per_atom": 11, "magnetic_order": "none"}, "notes_on_the_results": {"notes": ["The remaining notes are on the crystal's structure and ground state.", "Another structure of this formula, one from Alexandria in space group Cmmm, lies 7 meV per atom below the crystal."]}, "run_times": {"this_property": ["Our DFT code, r²SCAN single point with Bader charges (6 atoms, 972 k-points): 39 s on 4 vCPUs (AMD EPYC)."]}}